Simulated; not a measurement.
{"formula": "AgZn2AlSe4", "space_group": "I-42m", "property": "Bader charges", "method": {"name": "r²SCAN, with Bader's analysis of the density", "program": "our DFT code", "known_error": "In our tests on over 100 crystals, our DFT code's and VASP's mean charges of an element differed by 0.01 e in the median, and by about 0.3 e at most, in perchlorates, where our DFT code's match a calculation with all the electrons."}, "notes": ["A Bader charge is not an oxidation state: in a salt it's usually smaller, and in an alloy it also counts how the atoms share the space.", "Our own script averages the atoms' charges, and gives any maximum of the density on a bond between two like atoms of a non-metal or metalloid to those atoms.", "The remaining notes are on the crystal's structure and ground state.", "r²SCAN puts Cu's and Ag's filled d levels too high, so such a compound's gap is typically 0.6 to 1.1 eV too narrow, and can close."], "structure": {"cell": {"a": 5.814, "c": 11.204}, "sites": [["Ag", "2a", 0, 0, 0], ["Zn", "4d", 0, 0.5, 0.25], ["Al", "2b", 0, 0, 0.5], ["Se", "8i", 0.2328, 0.2328, 0.3714]], "relaxed_in": "r²SCAN", "starting_structure": "a calculated one, made by putting other elements into a structure from the Materials Project or the Crystallography Open Database and relaxing it with the learned potential PET-OMat"}, "values": {"mean_charges_e": {"Ag": 0.32, "Zn": 0.85, "Al": 2.23, "Se": -1.06}, "mean_basin_volumes_Å3": {"Ag": 23.1, "Zn": 14.8, "Al": 6.3, "Se": 32.6}}, "ground_state": {"method": "r²SCAN", "program": "our DFT code", "energy_above_hull_meV_per_atom": 10, "magnetic_order": "none"}, "run_times": {"this_property": ["Our DFT code, r²SCAN single point with Bader charges (8 atoms, 200 k-points): 24 s on 4 vCPUs (AMD EPYC)."]}}